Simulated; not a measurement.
{"formula": "SrNi5Si3", "space_group": "Cmcm", "property": "plasma frequency and Fermi velocity", "method": {"name": "r²SCAN", "program": "The DFT code and BoltzTraP2 26.3.1", "known_error": "In our tests on 28 metals, its plasma frequencies missed the measured ones by 13% in the median and were mostly too high, most of all in the magnets Fe and FeSn, at 1.7 and 2.6 times the measured."}, "notes": ["BoltzTraP2 interpolated the bands from 949 irreducible k-points. The sums over the Fermi surface are at 300 K, without spin–orbit coupling. The plasma frequency is Drude's, unscreened. All electrons are taken to have one mean free path λ, which isn't calculated. Correlations that make electrons heavier are left out."], "values": {"plasma_frequency_eV": 3.03, "rms_fermi_velocity_1e5_m_per_s": 3.32, "resistivity_times_mean_free_path_1e-16_ohm_m2": 19.0, "lowest_plasma_frequency_eV": 2.64, "highest_plasma_frequency_eV": 3.5, "resistivity_times_mean_free_path_along_best_axis_1e-16_ohm_m2": 14.6, "resistivity_times_mean_free_path_along_worst_axis_1e-16_ohm_m2": 24.4}, "structure": {"cell": {"a": 3.685, "b": 11.748, "c": 11.66}, "sites": [["Sr", "4c", 0, 0.1658, 0.25], ["Ni", "4a", 0, 0, 0], ["Ni", "8f", 0, 0.195, 0.5635], ["Ni", "8f", 0, 0.4483, 0.1447], ["Si", "4c", 0, 0.8941, 0.25], ["Si", "8f", 0, 0.383, 0.5355]], "relaxed_in": "r²SCAN", "starting_structure": "a calculated one from the Alexandria database"}, "ground_state": {"method": "r²SCAN", "program": "dft", "energy_above_hull_meV_per_atom": 0, "magnetic_order": "none"}, "notes_on_the_results": {"notes": ["The plasma frequency is 3.50 eV along a, 2.88 along c and 2.64 along b, with a root mean square of 3.03. On their own k-mesh, these sums have 0.45 states per eV and atom at the Fermi level.", "The resistivity times λ is 14.6 × 10⁻¹⁶ Ω m² along a, 20.7 along c and 24.4 along b, with a harmonic mean of 19.0."]}, "run_times": {"this_property": ["r²SCAN single point with band energies, 8 runs (18 atoms, 192 k-points): from 18 s (bands at 68 k-points) to 48 s (bands at 412 k-points) on 16 vCPUs (AMD EPYC), summing to 4.6 min.", "BoltzTraP2, band interpolation and Boltzmann transport, 4 runs (18 atoms, 8 bands): from 3 s (68 irreducible k-points) to 8 s (949 irreducible k-points) on 4 vCPUs (AMD EPYC), summing to 19 s.", "Together these used 75 vCPU-minutes."]}}